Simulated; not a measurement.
{"formula": "CrV2(PO4)3", "space_group": "C2/c", "property": "Bader charges", "method": {"name": "r²SCAN+U (U = 1 eV on Cr and 1 eV on V), with Bader's analysis of the density", "program": "our DFT code", "known_error": "In our tests on over 100 crystals, our DFT code's and VASP's mean charges of an element differed by 0.01 e in the median, and by about 0.3 e at most, in perchlorates, where our DFT code's match a calculation with all the electrons."}, "notes": ["Sites are numbered by element in the order of the structure's list, and are given only where an element's atoms differ by 0.05 e or more.", "A Bader charge is not an oxidation state: in a salt it's usually smaller, and in an alloy it also counts how the atoms share the space.", "Our own script averages the atoms' charges, and gives any maximum of the density on a bond between two like atoms of a non-metal or metalloid to those atoms.", "The remaining notes are on the crystal's structure and ground state.", "The crystal's structure is within 0.1 Å of space group R-3c.", "In our tests on oxides, the gap in r²SCAN with a U missed measured ones by 0.5 eV on average, and was about as often too wide as too narrow.", "r²SCAN+U can choose the wrong magnetic order, or give one to a crystal that really has none.", "With a U, an order of the d orbitals can distort a crystal far more than it really does."], "values": {"mean_charges_e": {"Cr": 1.98, "V": 2.06, "P": 3.9, "O": -1.48}, "charges_of_unlike_sites_e": {"O1": -1.52, "O2": -1.5, "O3": -1.47, "O4": -1.49, "O5": -1.46, "O6": -1.47}, "mean_basin_volumes_Å3": {"Cr": 8.9, "V": 7.8, "P": 2.8, "O": 14.7}}, "structure": {"cell": {"a": 14.31, "b": 8.533, "c": 8.261, "beta": 122.99}, "sites": [["Cr", "4c", 0.25, 0.25, 0], ["V", "8f", 0.1099, 0.2498, 0.1442], ["P", "4e", 0, 0.5457, 0.25], ["P", "8f", 0.1469, 0.1023, 0.5466], ["O", "8f", 0.034, 0.142, 0.5046], ["O", "8f", 0.0566, 0.448, 0.1757], ["O", "8f", 0.0947, 0.344, 0.9039], ["O", "8f", 0.1653, 0.1605, 0.3934], ["O", "8f", 0.1733, 0.0781, 0.0611], ["O", "8f", 0.2317, 0.1698, 0.7527]], "relaxed_in": "r²SCAN+U (U = 1 eV on Cr and 1 eV on V)", "starting_structure": "a calculated one from the Materials Project"}, "ground_state": {"method": "r²SCAN+U", "program": "our DFT code", "energy_above_hull_meV_per_atom": 60, "magnetic_order": "antiferromagnetic"}, "notes_on_the_results": {"notes": ["The remaining notes are on the crystal's structure and ground state.", "The crystal's relaxation began in space group R-3c with 36 atoms in the primitive cell, and didn't keep that symmetry."]}, "run_times": {"this_property": ["Our DFT code, r²SCAN+U single point with Bader charges (36 atoms, 105 k-points, spin-polarised): 2.1 min on 16 vCPUs (AMD EPYC)."]}}